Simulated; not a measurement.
{"formula": "NbP", "space_group": "P-6m2", "property": "orbital make-up of the electronic states", "method": {"name": "r²SCAN, with Löwdin's projections of the states", "program": "our DFT code", "known_error": "In our tests on 61 crystals, our DFT code and VASP agreed within 0.05 eV on a centre and 1 point on a share nine times in ten, but another choice of orbitals often changes a share by 10 to 60% of itself, and typically moves a centre by 0.1 eV, or by 0.3 for an early metal's d and 0.7 for a metal's p."}, "notes": ["Our DFT code projects the states on free atoms' orbitals, made orthogonal by Löwdin's method, and our own script averages over energy, so counts and shares are approximate.", "A shell's centre is the mean energy of the middle 80% of its filled states, over all its element's atoms, and its marks are the means around their 10% and 90% points. Its count includes its share of the bonds, so a formally empty shell has one too.", "Energies are from the Fermi level, and states are counted down to −17 eV. A shell may have gaps between its marks, so its centre is a mean and needn't be a level. Weight in a distant band can pull a mark far out, and the centre too.", "Densities of states are of both spins, and are converged to about 5%, except beside narrow peaks and in dips. Those at the Fermi level are averaged over about 0.1 eV, so beside a steep edge they take in its tail.", "The rest of the states lies in shells that aren't named, such as most elements' outer s, or in no orbital, as between the atoms. Most metals' empty p shells aren't projected on, so their neighbours' counts and shares take in part of that weight."], "caution": "The crystal's structure or ground state is in some doubt; see the notes after the results.", "values": {"filled_shells": {"Nb 4d": {"electrons_per_atom": 4.3, "centre_eV": -2.6, "lower_mark_eV": null, "upper_mark_eV": -0.5}, "P 3p": {"electrons_per_atom": 3.5, "centre_eV": -3.64, "lower_mark_eV": -5.6, "upper_mark_eV": -1.5}}, "states_at_the_fermi_level_per_eV_per_atom": 0.19, "mean_states_per_eV_per_atom_in_ranges_from_the_fermi_level": {"−1.5 to 0 eV": 0.66, "−0.3 to 0 eV": 0.41, "0 to 0.3 eV": 0.15, "0 to 1.5 eV": 0.34}, "shares_at_the_fermi_level_percent": {"Nb 4d": 89, "P 3p": 7, "the rest": 4}, "states_at_the_fermi_level_per_eV_per_atom_of_its_element": {"Nb 4d": 0.34, "P 3p": 0.027}}, "structure": {"cell": {"a": 3.334, "c": 3.327}, "sites": [["Nb", "1a", 0, 0, 0], ["P", "1d", "1/3", "2/3", 0.5]], "relaxed_in": "r²SCAN", "starting_structure": "a calculated one from the Open Quantum Materials Database"}, "ground_state": {"method": "r²SCAN", "program": "our DFT code", "energy_above_hull_meV_per_atom": 11, "magnetic_order": "none"}, "notes_on_the_results": {"notes": ["Part of Nb 4d lies far down, among the s bands, which pull its lower mark down to −7.5 eV, so that isn't given as a value.", "Within 1.5 eV of the Fermi level the density of states, per eV and atom and averaged over about 0.1 eV, is highest (1.32) at −0.85 eV. It stays above half of that from −1.03 to −0.28 eV. Within 1.5 eV of the Fermi level it is lowest (0.12) at the lower end of that range.", "The remaining notes are on the crystal's structure and ground state.", "The crystal lies 11 meV per atom above another structure of this formula, one from the Materials Project in space group I4_1md."]}, "run_times": {"this_property": ["Our DFT code, r²SCAN single point with density of states (2 atoms, 1,584 k-points, 10,580-point k-mesh for the density of states): 10 s on 4 vCPUs (AMD EPYC)."]}}